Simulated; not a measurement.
{"formula": "Ba7RhAu3", "space_group": "Cm", "property": "Mössbauer parameters", "of": {"nucleus": "197Au"}, "method": {"name": "r²SCAN", "program": "dft", "known_error": "Those of linear gold(I) were 11 to 38% too small, and those of square-planar gold(III) up to 1.9 mm/s off, most of all where the measured one is near zero."}, "notes": ["Spin–orbit coupling is left out, which can move the gradients at and beside Au. In our tests it moved some heavy elements' by next to nothing, and Bi's in Bi₂Se₃ by over half.", "The line was fitted to shifts from −1.47 to +2.45 mm/s, so one outside that range may be further off."], "values": {"sites": {"Au1": {"isomer_shift_mm_per_s": null, "quadrupole_splitting_mm_per_s": 1.63, "Vzz_1e21_V_per_m2": 14.1, "asymmetry": 0.77, "Vzz_axis": "towards a neighbouring Ba"}, "Au2": {"isomer_shift_mm_per_s": null, "quadrupole_splitting_mm_per_s": -1.26, "Vzz_1e21_V_per_m2": -11.1, "asymmetry": 0.67, "Vzz_axis": "at 64° to its shortest bond (to Ba)"}}}, "structure": {"cell": {"a": 9.96, "b": 12.193, "c": 7.99, "beta": 114.05}, "sites": [["Ba", "2a", 0, 0, 0], ["Ba", "2a", 0.1799, 0, 0.6108], ["Ba", "2a", 0.5006, 0, 0.1522], ["Ba", "4b", 0.0901, 0.3401, 0.6686], ["Ba", "4b", 0.2631, 0.2537, 0.2332], ["Rh", "2a", 0.3284, 0, 0.3673], ["Au", "2a", 0.8148, 0, 0.5226], ["Au", "4b", 0.4091, 0.2274, 0.9249]], "relaxed_in": "r²SCAN", "starting_structure": "a calculated one from the Alexandria database"}, "ground_state": {"method": "r²SCAN", "program": "dft", "energy_above_hull_meV_per_atom": 57, "magnetic_order": "none"}, "notes_on_the_results": {"notes": ["The parameters are for atoms at rest. Velocities are for the γ ray of 77.3 keV. The splitting has the sign of eQVzz, for the ground level's tabulated quadrupole moment Q of +547 mb (Stone, IAEA, INDC(NDS)-0833, 2021). A site's number counts its element's sites in the structure's order.", "At Au1 the isomer shift comes out as +7.15 mm/s.", "At Au2 the isomer shift comes out as +7.89 mm/s.", "By Löwdin's projections in the DFT code, Au1's d orbitals hold 9.74 electrons, and dxy + dx²−y² − (dxz + dyz)/2 − dz² is +0.01, with z along the axis of Vzz; Au2's d orbitals hold 9.70 electrons, and dxy + dx²−y² − (dxz + dyz)/2 − dz² is −0.01, with z along the axis of Vzz. These counts move charge from anions to cations, so they compare only between sites with like neighbours, and to about 0.03 electron. A positive imbalance makes Vzz more positive, but uneven p orbitals, which aren't counted, often outweigh it.", "The isomer shift is against a source in Pt, from the density at the nucleus by a straight line that is fitted to the measured shifts of 12 sites. It misses those by nearly a fifth of their range, so the shift isn't given as a value."]}, "run_times": {"this_property": ["r²SCAN single point with electric field gradients (11 atoms, 490 k-points): 76 s on 16 vCPUs (Intel Xeon).", "r²SCAN single point with electric field gradients on a coarser k-mesh as a check (11 atoms, 245 k-points): 2.1 min on 4 vCPUs (Intel Xeon).", "r²SCAN single point (11 atoms, 245 k-points): 80 s on 16 vCPUs (Intel Xeon).", "Together these used 50 vCPU-minutes."]}}